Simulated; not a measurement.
{"formula": "TaCo", "space_group": "Pnma", "property": "altermagnetism and spin splitting", "method": {"name": "r²SCAN", "program": "dft", "known_error": "Its classing of a given order agreed with a second analysis for all 137 antiferromagnets in our tests, so it is as sure as the calculated order and structure."}, "notes": ["In the calculated order, spins are opposed in all of the Co–Co pairs at 2.64 Å and in none at 2.90 Å. The real crystal's pattern can be another.", "The values leave out spin–orbit coupling.", "The remaining notes are on the crystal's structure and ground state.", "r²SCAN puts the magnetic metals Cr, Fe and Co too low in energy beside many of their compounds, so one that has been made can seem unstable, most of all where that element is among its competing phases.", "r²SCAN can give a metal moments that are too large, or that the real one lacks, and can choose the wrong order."], "values": {"is_altermagnet": false, "largest_spin_moment_within_a_sphere_μB": 0.98, "best_other_order_less_best_altermagnet_meV_per_magnetic_atom": -46}, "structure": {"cell": {"a": 5.403, "b": 4.128, "c": 5.1}, "sites": [["Ta", "4c", 0.1627, 0.25, 0.1316], ["Co", "4c", 0.06, 0.25, 0.6478]], "relaxed_in": "r²SCAN", "starting_structure": "a calculated one from the Alexandria database"}, "ground_state": {"method": "r²SCAN", "program": "dft", "energy_above_hull_meV_per_atom": 69, "magnetic_order": "antiferromagnetic"}, "notes_on_the_results": {"notes": ["It isn't an altermagnet, since an inversion takes one spin's atoms to the other's, which makes the two spins' bands the same at every k-point. Of the orders that were searched, the best altermagnet lies 46 meV per Co higher. That compares the best order of each sort on the structure and k-points of the search's rougher runs, and so leaves out what each gains by relaxing.", "The remaining notes are on the crystal's structure and ground state.", "The crystal lies 69 meV per atom above another structure of this formula, one built by analogy with a form of TaIr, in space group Pm-3m."]}}